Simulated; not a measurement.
{"formula": "RbAuF4", "space_group": "I4/mcm", "property": "relaxed structure and formation energy", "method": {"name": "r²SCAN", "program": "our DFT code", "known_error": "On oxides and halides in our tests, it missed measured formation enthalpies by 0.07 eV per atom and volumes by 1% on average. Its competing phases and elements may have used one too. Put on one zero, their energies agreed within 0.13 meV per atom in nine of ten, but about one magnetic run in fifty ended in another state."}, "notes": ["A learned potential took the relaxation's first steps, and DFT finished it. No distortion of lower symmetry was looked for, except any that an order of spins or orbitals brings, so the crystal may be unstable against one.", "The values with spin–orbit coupling rest on a further run, with no atom moved. All the others leave it out. In our tests on six compounds, our DFT code and VASP differed by 0.01 eV per atom on average in the coupling's effect on the formation energy.", "The hull is built from a list of measured and predicted phases of these elements, in the same method. Most of those were relaxed by a learned potential and then loosely by DFT, which in a few left the potential's cell as it was.", "In our tests the cohesive energies of 22 transition metals missed by 0.4 eV per atom on average, and a compound carries its elements' errors in proportion.", "The formation energy is relative to bcc Rb, fcc Au and F₂ molecules.", "In our tests on compounds of Rh, Ir, Pd, Pt or Au with oxygen or a halogen, the gap in r²SCAN was typically 30 to 50% narrower than HSE06's, which may itself be too wide.", "With spin–orbit coupling a gap in r²SCAN is usually too narrow, so it needn't be nearer the real one than the gap without."], "values": {"formation_energy_eV_per_atom": -1.955, "energy_above_hull_meV_per_atom": 0, "cohesive_energy_eV_per_atom": 3.24, "band_gap_eV": 3.04, "gap_is_direct": false, "least_direct_gap_eV": 3.05, "density_g_per_cm3": 5.23, "volume_Å3_per_atom": 18.95, "magnetic_order": "none", "formation_energy_with_spin_orbit_eV_per_atom": -1.974, "band_gap_with_spin_orbit_eV": 2.9, "least_direct_gap_with_spin_orbit_eV": 2.9, "dimensions_of_bonding": 3, "is_polar": false, "nearest_neighbours_Å": {"Au–F": 1.93, "Rb–F": 2.84}, "neighbours": {"Rb": "8 F at 2.84 Å [RbF₈ square antiprism]", "Au": "4 F at 1.93 Å [AuF₄ square]", "F": "1 Au at 1.93 Å and 2 Rb at 2.84 Å"}, "lowest_mixture_of_other_formulas": [{"formula": "RbAu2F7", "space_group": "C2/c", "share_of_atoms": 0.417, "formation_energy_eV_per_atom": -1.631, "structure_is_by_analogy": true}, {"formula": "Rb4Au3F12", "space_group": "Im-3", "share_of_atoms": 0.396, "formation_energy_eV_per_atom": -1.988, "structure_is_from": "Alexandria"}, {"formula": "Rb2AuF6", "space_group": "C2/m", "share_of_atoms": 0.188, "formation_energy_eV_per_atom": -2.069, "structure_is_from": "Alexandria"}], "energy_above_that_mixture_meV_per_atom": -100}, "measured": ["Measured at an unlisted temperature: a = 6.180 Å and c = 11.850 Å (Hoppe and Homann, Zeitschrift für anorganische und allgemeine Chemie, 1970; COD 1510144). The relaxed volume is 0.5% larger. In the measured cell, the relaxed fractional coordinates put every atom within 0.08 Å of its measured place. One Au atom's 4 nearest F in the measured crystal lie at a mean of 2.00 Å, and in the relaxed one the same atoms lie at a mean of 1.93 Å. Either the calculation or the measurement may be at fault, since published coordinates are often much less sure than the cell.", "Measured: density 5.25 g/cm³ (KBrF4 type, powder, X-ray density).", "Measured: volume 18.86 Å³/atom (diffraction)."], "structure": {"cell": {"a": 6.169, "c": 11.95}, "sites": [["Rb", "4a", 0, 0, 0.25], ["Au", "4d", 0, 0.5, 0], ["F", "16l", 0.1577, 0.6577, 0.1135]], "relaxed_in": "r²SCAN", "before_relaxation": {"source": "a measured one from the Crystallography Open Database", "space_group": "I4/mcm", "cell": {"a": 6.18, "c": 11.85}, "sites": [["Rb", "4a", 0, 0, 0.25], ["Au", "4d", 0, 0.5, 0], ["F", "16l", 0.162, 0.662, 0.119]]}}, "notes_on_the_results": {"notes": ["Another structure of this formula, one built by analogy with a form of CsAuF₄, in space group Immm, lies 3 meV per atom above the crystal, which counts as a tie, and its volume is about 10% smaller.", "The relaxed crystal is itself among the listed phases, one from the Materials Project, and the Materials Project or the COD lists a sample in its space group.", "No moments survive from a start with parallel spins.", "The band gap is indirect, from the zone-boundary point k = (0, 0, 1) to the zone-boundary point k = (0.5, 0.5, 0). The least direct gap lies at the zone-boundary point k = (0.5, 0.5, 0). Here k is in the reciprocal axes of the conventional cell."]}, "run_times": {"relaxation_and_ground_state": ["Our DFT code, r²SCAN single point, 3 runs (12 atoms): from 8 s (32 k-points) to 12 s (200 k-points) on 4 vCPUs (AMD EPYC), summing to 32 s.", "Our DFT code, r²SCAN relaxation (12 atoms, 75 k-points, 5 steps): 11 s on 4 vCPUs (AMD EPYC).", "Our DFT code, r²SCAN single point with band energies, 3 runs (12 atoms, 36 k-points): from 8 s (bands at 24 k-points) to 13 s (bands at 50 k-points) on 4 vCPUs (AMD EPYC), summing to 29 s.", "Our DFT code, r²SCAN+SOC single point with band energies (12 atoms, 32 k-points, bands at 8 k-points): 18 s on 4 vCPUs (AMD EPYC).", "Our DFT code, r²SCAN+SOC single point with band energies (12 atoms, 32 k-points, with a search for the band edges over many further k-points): 8 s on 16 vCPUs (AMD EPYC).", "Together these used 8.1 vCPU-minutes."]}}